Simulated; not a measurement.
{"formula": "Ru", "space_group": "Fm-3m", "property": "Mössbauer parameters", "of": {"nucleus": "99Ru"}, "method": {"name": "r²SCAN", "program": "dft", "known_error": "In our tests its isomer shifts missed 11 measured ones by 0.06 mm/s on average, of a range of 1.9."}, "notes": ["The parameters are for atoms at rest. Velocities are for the γ ray of 89.4 keV.", "The isomer shift is against Ru metal, from the density at the nucleus by a straight line that is fitted to the measured shifts of 11 sites. Four of those are complex ions, which we calculated in salts of our own choice.", "The remaining notes are on the crystal's structure and ground state.", "A real form can lie above another if it is made at high pressure or temperature. DFT can also misrank two forms, as r²SCAN puts rutile above anatase, and hcp Co above bcc."], "structure": {"cell": {"a": 3.785}, "sites": [["Ru", "4a", 0, 0, 0]], "relaxed_in": "r²SCAN", "starting_structure": "a calculated one from the Alexandria database"}, "values": {"sites": {"Ru": {"isomer_shift_mm_per_s": 0.04, "quadrupole_coupling_mm_per_s": 0}}}, "ground_state": {"method": "r²SCAN", "program": "dft", "energy_above_hull_meV_per_atom": 124, "magnetic_order": "none"}, "notes_on_the_results": {"notes": ["By Löwdin's projections, Ru's d orbitals hold 7.18 electrons. These counts move charge from anions to cations, so they compare only between sites with like neighbours, and to about 0.03 electron.", "The remaining notes are on the crystal's structure and ground state.", "Another structure of this formula, a measured one (COD 9017842) in space group P6_3/mmc, lies 122 meV per atom below the crystal."]}, "run_times": {"this_property": ["r²SCAN single point with electric field gradients, 2 runs (1 atom): 4 s (30×30×30 k-mesh) and 7 s (42×42×42 k-mesh) on 4 vCPUs (AMD EPYC).", "r²SCAN single point (1 atom, 25×25×25 k-mesh): 3 s on 4 vCPUs (AMD EPYC).", "Together these used 56 vCPU-seconds."]}}